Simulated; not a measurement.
{"formula": "RbHoSe2", "space_group": "R-3m", "property": "Seebeck coefficient against doping and temperature", "of": {"carriers": "holes"}, "method": {"name": "Boltzmann equation at a constant relaxation time, on r²SCAN's bands with spin–orbit coupling and without rVV10", "program": "VASP 6.6.1 and BoltzTraP2 26.3.1", "known_error": "In our only tests with gaps over 1 eV in r²SCAN, on three oxides and TiCoSb, whose gaps reach 2.2 eV, it fell short of all 14 measured coefficients, typically by a third."}, "notes": ["The bands are VASP's, with its own PAW files, since our DFT code can't give spin–orbit coupling with the PAW files that we made to hold 4f in the core. So their gap without the coupling can differ from the ground state's.", "BoltzTraP2 interpolated the bands from 285 k-points that symmetry leaves distinct, and misses further points near the edges by about 1 meV.", "Each mass is that of one parabolic band with as many holes and the same conductivity or Seebeck coefficient.", "The values without an axis are for grains of all orientations side by side.", "While one sign of carrier conducts, the coefficient depends on how the relaxation time changes with energy, and not on its length. The second set of values has scattering in proportion to the density of states, which in doped crystals missed measurements by more, nearly always falling short, and sometimes had the wrong sign.", "The highest power factor is sought among the dopings of 10¹⁷ to 10²¹ per cm³ that give the coefficient the carriers' own sign, and leave the Fermi level within 0.5 eV of the gap.", "Doping only moves the Fermi level in the static crystal's bands, which is crude at 10²¹ per cm³. Phonon drag and polarons are left out, and whether the crystal can be so doped or so heated isn't calculated.", "The remaining notes are on the crystal's structure and ground state.", "Ho is calculated as trivalent, with its 4f electrons held in the core, so their moment and levels are left out. Its PAW file is pslibrary's, regenerated with an added f projector that was set by agreement with VASP.", "The gap in r²SCAN+rVV10 is usually too narrow, but the 4f levels that are left out, above all Pr's and Tb's, can really lie inside a wide gap, and make the real one narrower still."], "structure": {"cell": {"a": 4.168, "c": 23.672}, "sites": [["Rb", "3a", 0, 0, 0], ["Ho", "3b", 0, 0, 0.5], ["Se", "6c", 0, 0, 0.2321]], "relaxed_in": "r²SCAN+rVV10", "starting_structure": "a measured one from the Crystallography Open Database"}, "values": {"net_doping_per_cm3": [1e+18, 1e+19, 1e+20, 1e+21], "seebeck_coefficient_microvolt_per_K": {"300 K": [444, 253, 103, 33], "600 K": [555, 359, 180, 68], "900 K": [626, 429, 241, 104]}, "seebeck_coefficient_with_scattering_by_density_of_states_microvolt_per_K": {"300 K": [371, 182, 44, -4], "600 K": [474, 279, 105, 2], "900 K": [539, 342, 155, 19]}, "seebeck_coefficient_by_axis_microvolt_per_K": {"a": {"300 K": [446, 254, 104, 32], "600 K": [556, 360, 180, 65], "900 K": [624, 427, 239, 101]}, "c": {"300 K": [426, 234, 77, 56], "600 K": [547, 352, 187, 107], "900 K": [650, 453, 274, 146]}}, "conductivity_over_relaxation_time_1e18_per_ohm_m_s": {"300 K": [0.05, 0.48, 3.9, 21], "600 K": [0.038, 0.37, 3.3, 20], "900 K": [0.03, 0.29, 2.7, 18]}, "conductivity_over_relaxation_time_by_axis_1e18_per_ohm_m_s": {"a": {"300 K": [0.071, 0.68, 5.6, 30], "600 K": [0.054, 0.53, 4.7, 28], "900 K": [0.042, 0.42, 3.9, 26]}, "c": {"300 K": [0.0083, 0.079, 0.52, 4.0], "600 K": [0.0054, 0.053, 0.44, 3.9], "900 K": [0.0044, 0.044, 0.41, 3.8]}}, "fermi_level_below_the_valence_band_top_eV": {"300 K": [-0.07, 0.0, 0.09, 0.31], "600 K": [-0.2, -0.08, 0.06, 0.29], "900 K": [-0.37, -0.19, 0.0, 0.27]}, "conductivity_mass_in_electron_masses": {"300 K": [0.57, 0.58, 0.72, 1.3], "600 K": [0.75, 0.76, 0.86, 1.4], "900 K": [0.95, 0.96, 1.0, 1.5]}, "seebeck_mass_in_electron_masses": {"300 K": [0.68, 0.7, 0.8, 1.1], "600 K": [0.81, 0.82, 0.87, 1.2], "900 K": [0.93, 0.93, 0.97, 1.3]}, "highest_power_factor_over_relaxation_time_1e10_W_per_m_K2_s": {"300 K": 4.3, "600 K": 11, "900 K": 20}, "doping_at_that_power_factor_per_cm3": {"300 K": 6e+19, "600 K": 2e+20, "900 K": 5e+20}, "seebeck_coefficient_at_that_power_factor_microvolt_per_K": {"300 K": 129, "600 K": 142, "900 K": 134}, "gap_of_these_bands_eV": 2.14}, "ground_state": {"method": "r²SCAN+rVV10", "program": "our DFT code", "energy_above_hull_meV_per_atom": 0, "magnetic_order_without_4f_moments": "none"}, "notes_on_the_results": {"notes": ["The bands have a gap of 2.14 eV, against a gap of 2.31 eV without spin–orbit coupling. The 4f electrons of Ho are held in the core. That leaves out their moments, which would scatter the carriers, and their levels, which may lie in the gap and trap them.", "Within 0.3 eV of their top, the valence bands have maxima at Γ (one valley) and at Γ (one valley, 0.19 eV lower)."]}, "run_times": {"this_property": ["VASP, r²SCAN single point, 2 runs (4 atoms): 18 s (49 k-points, light settings) and 57 s (196 k-points) on 4 vCPUs.", "VASP, r²SCAN single point with band energies (4 atoms, 100 k-points, bands at 88 k-points): 73 s on 4 vCPUs (AMD EPYC).", "VASP, r²SCAN+SOC single point with band energies, 3 runs (4 atoms, 100 k-points): from 7.7 min (bands at 48 k-points) to 19 min (bands at 149 k-points) on 4 vCPUs, summing to 43 min.", "BoltzTraP2, band interpolation and Boltzmann transport (4 atoms, 4 bands, 285 irreducible k-points): 4 s on 4 vCPUs (AMD EPYC).", "BoltzTraP2, band interpolation and search for valleys (4 atoms, 4 bands, 285 irreducible k-points): 3 s on 4 vCPUs (AMD EPYC).", "Together these used 3.0 vCPU-hours."]}}